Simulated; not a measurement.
{"material": "amorphous SiO₂/largely crystalline HfO₂ with an oxide layer of 75% Ac and 25% Sr", "family": "dipole layers between amorphous silica and largely crystalline hafnia", "design": {"dopant": "Ac", "codopant": "Sr", "share": 25}, "added_cations_1e14_per_cm2": {"Ac": 5.44, "Sr": 1.81}, "method": "Learned potentials made this structure. NEP89 quenched the two films, and PET-MAD relaxed them, and then, with every mass set to 25 u, melted the middle of the stack at 5000 K, held it at 3200 K for 4.5 ps, cooled it to 1400 K in 9 ps and then to 100 K, and relaxed it. r²SCAN at 500 eV (PAW, Γ point, dipole correction) then relaxed it for up to 12 steps, towards 0.12 eV/Å. Atoms tagged 0 stayed where the potentials put them, and those tagged 2 moved as one body. The undoped stacks' and crystalline oxides' values were calculated beforehand in the DFT code, with the same PAW files. A threshold shift is the vacuum step of a blank, which is the same stack with a layer of HfO₂, less this stack's.", "check_against_measurements": "This method missed its check: for six elements, differences between mean shifts were 0.32 V off, where 0.25 was allowed and predicting no change gives 0.44. That supports a large change's direction, and not its size. The other quantities are unchecked. No measured shift was compared for Ac. Measured with Sr alone, in other stacks: the most negative of five caps of unknown dose (Kirsch et al., Applied Physics Letters, 2008), whose shifts were 0.25 to 0.6 V in size (Sivasubramani et al., VLSI Symposium 2007).", "limits": "There is no silicon channel, gate metal or fixed charge, and the layer was put at the interface by hand. The potentials have no explicit long-range electrostatics. PET-MAD's energies favour large dipoles more than r²SCAN's do, so it probably exaggerates differences between layers. The slab's free faces can set its gap. The melt's height is fixed by an assumed volume for each oxide, which the added thickness mostly repeats.", "note": "This is one small glass. Its step scatters from glass to glass by 0.6 to 1.2 V, depending on the layer, so only the mean of many is a prediction. A state's shares are as the DFT code divides it among the atoms, and another division would give other shares.", "zero_of_the_shifts": "The blank only adds HfO₂ to HfO₂, which should shift nothing, yet its vacuum step lies 0.26 ± 0.05 V from that of the stack with no layer, for an unknown cause. So the zero of these shifts is unsure by about that much, and those from the blank were mostly more negative than the measured ones.", "threshold_shift_of_all_cells_V": {"mean": -0.721, "standard_error": 0.079, "cells": 128, "mean_from_the_stack_with_no_layer": -0.456}, "r2SCAN": {"vacuum_step_hafnia_less_silica_eV": -0.784, "slab_gap_eV": 4.097, "highest_filled_state_shares": {"Si": 0.0, "O": 0.96, "Hf": 0.03, "Ac": 0.01, "Sr": 0.0}, "lowest_empty_state_shares": {"Si": 0.05, "O": 0.56, "Hf": 0.33, "Ac": 0.05, "Sr": 0.01}, "threshold_shift_V": -1.01, "largest_force_left_eV_per_angstrom": 0.064, "dopants": {"Ac": {"effective_coordination_number": 5.06, "oxygen_bond_angstrom": 2.507, "share_of_its_oxygens_on_Si": 0.54, "share_of_its_oxygens_on_Hf": 0.62}, "Sr": {"effective_coordination_number": 5.53, "oxygen_bond_angstrom": 2.587, "share_of_its_oxygens_on_Si": 0.83, "share_of_its_oxygens_on_Hf": 0.08}}, "Si_O_Si_bridges": 40, "oxygens_on_one_Si": 16, "O_O_bonds": 0}, "structure_from_the_learned_potentials": {"cell_angstrom": [10.5, 10.5, 30.0], "elements": "Si O O Si O O Si O O O O O O O O O O O Si Si O Si O O O O Si Si O O Si O O Si Si O Si O Si Si O O O O Si Si O O O O O O O Si Si O O O Si Si Si O O Si O O O Si O O O Si O O O O Hf O O O O Hf O O O O Hf O O O O O O Hf O Hf O O Hf O O O O Hf Hf Hf Hf Hf O Hf Hf Hf Hf O Hf Hf Hf O Hf O O O O Hf O Hf O O O O O O O O O O Hf O O Hf O Hf O O O Ac O Sr O O O O O Ac Ac O O Sr O Ac Ac O Ac", "tags": "0010011010001101100100001001101110110010011110000110110111001001011101011112112111121122221212222122122211212111212211221112211122121222112221121111111111111111111", "positions_angstrom": [[9.808, 4.388, 6.21], [6.827, 3.411, 8.004], [1.748, 10.3, 12.66], [0.954, 9.727, 6.658], [6.502, 7.398, 5.662], [4.988, 7.111, 10.158], [2.976, 4.562, 9.566], [2.878, 5.903, 8.566], [8.951, 0.153, 9.736], [0.759, 0.532, 5.672], [5.803, 4.938, 6.214], [9.678, 7.114, 7.666], [5.957, 5.408, 13.93], [5.268, 9.859, 10.201], [9.866, 4.404, 7.825], [3.176, 8.446, 9.455], [7.089, 2.124, 14.287], [4.779, 7.23, 7.499], [6.358, 0.833, 6.646], [0.455, 9.29, 12.949], [8.28, 4.0, 5.816], [10.03, 7.358, 6.102], [0.396, 3.266, 5.718], [7.738, 0.859, 7.544], [6.742, 4.205, 10.368], [0.888, 8.255, 5.976], [6.811, 3.658, 6.408], [8.717, 9.4, 10.754], [3.824, 8.734, 12.104], [4.859, 0.7, 7.362], [10.298, 4.143, 9.329], [4.5, 7.285, 14.965], [8.743, 4.005, 15.402], [3.263, 0.778, 7.796], [5.825, 3.363, 9.262], [3.373, 4.836, 11.088], [3.914, 7.117, 8.842], [10.159, 9.804, 7.68], [8.354, 4.074, 10.784], [6.037, 6.415, 6.857], [4.265, 3.652, 8.823], [9.384, 5.286, 10.219], [5.688, 1.982, 10.168], [1.404, 3.985, 9.511], [6.062, 6.734, 14.83], [0.844, 1.93, 6.522], [7.196, 6.24, 8.016], [6.655, 10.052, 5.665], [10.175, 5.834, 5.536], [4.091, 0.878, 11.949], [8.473, 7.92, 9.967], [2.39, 1.992, 7.086], [2.875, 9.61, 16.776], [4.592, 0.814, 10.377], [7.415, 8.677, 6.059], [0.925, 7.816, 13.383], [3.883, 10.198, 14.304], [3.304, 0.974, 9.412], [9.21, 0.554, 8.191], [8.287, 7.394, 8.434], [3.341, 10.161, 12.795], [6.299, 2.237, 5.801], [8.869, 8.301, 5.414], [4.38, 8.567, 10.584], [10.222, 1.77, 7.722], [8.32, 4.016, 12.365], [10.145, 9.075, 11.534], [7.983, 2.576, 15.575], [7.6, 8.695, 7.701], [9.338, 2.962, 10.039], [2.43, 9.941, 7.326], [3.366, 0.283, 15.76], [6.991, 2.54, 16.866], [3.445, 3.586, 13.873], [6.117, 5.789, 20.632], [6.24, 9.058, 24.574], [4.554, 1.374, 20.478], [6.509, 9.653, 16.581], [2.741, 9.06, 24.576], [4.582, 0.11, 18.832], [9.8, 0.243, 20.915], [2.933, 3.208, 15.841], [8.143, 5.927, 18.442], [4.486, 6.655, 22.572], [2.931, 2.576, 20.501], [9.261, 8.162, 16.862], [4.484, 2.657, 24.148], [9.738, 6.619, 24.533], [0.988, 9.379, 22.763], [2.738, 3.805, 24.586], [6.282, 0.099, 20.956], [6.235, 1.364, 24.519], [2.859, 0.067, 20.81], [2.738, 10.494, 23.042], [0.98, 1.409, 22.563], [6.24, 10.495, 23.046], [4.484, 1.404, 22.562], [2.611, 5.472, 20.963], [9.739, 10.499, 23.049], [9.74, 9.062, 24.581], [9.722, 5.509, 20.959], [4.489, 9.377, 22.757], [7.988, 1.408, 22.567], [4.49, 7.911, 24.152], [8.065, 9.91, 20.284], [6.126, 0.847, 17.671], [0.985, 2.657, 24.153], [1.031, 1.233, 20.398], [6.233, 3.806, 24.576], [0.71, 6.906, 20.523], [8.072, 6.539, 20.348], [2.1, 4.051, 19.381], [7.991, 7.911, 24.153], [9.544, 8.058, 20.342], [6.236, 5.245, 23.052], [2.737, 5.246, 23.058], [4.158, 6.629, 20.286], [0.941, 5.791, 18.857], [0.989, 7.913, 24.158], [9.736, 1.366, 24.523], [3.928, 5.32, 18.808], [4.251, 7.802, 18.478], [7.148, 8.226, 19.448], [9.738, 5.249, 23.059], [7.991, 6.657, 22.571], [3.773, 6.64, 16.775], [0.471, 2.893, 19.593], [5.738, 2.345, 19.192], [7.989, 4.131, 22.766], [7.992, 9.38, 22.76], [1.195, 10.462, 18.766], [2.738, 6.618, 24.529], [4.245, 4.749, 16.286], [2.734, 1.364, 24.514], [0.987, 4.132, 22.771], [6.241, 6.615, 24.523], [7.398, 8.078, 17.422], [2.6, 3.119, 17.779], [4.483, 4.128, 22.761], [7.986, 2.659, 24.153], [9.735, 3.808, 24.585], [2.969, 9.456, 18.917], [1.156, 4.007, 15.493], [0.984, 6.66, 22.575], [2.057, 1.235, 15.474], [0.088, 10.27, 16.514], [7.309, 7.621, 14.355], [7.448, 10.03, 14.129], [7.917, 0.205, 18.527], [2.463, 7.971, 20.246], [7.611, 9.611, 11.847], [6.314, 6.566, 16.522], [9.145, 1.453, 15.744], [5.596, 3.422, 12.924], [6.102, 4.457, 18.089], [0.478, 5.063, 12.94], [1.947, 6.691, 16.209], [9.162, 6.666, 12.509], [4.503, 1.331, 16.283], [10.415, 3.036, 13.708], [2.567, 5.957, 13.321], [10.046, 9.998, 14.074], [10.294, 5.717, 16.762]]}, "structure_after_r2SCAN": {"cell_angstrom": [10.5, 10.5, 30.0], "elements": "Si O O Si O O Si O O O O O O O O O O O Si Si O Si O O O O Si Si O O Si O O Si Si O Si O Si Si O O O O Si Si O O O O O O O Si Si O O O Si Si Si O O Si O O O Si O O O Si O O O O Hf O O O O Hf O O O O Hf O O O O O O Hf O Hf O O Hf O O O O Hf Hf Hf Hf Hf O Hf Hf Hf Hf O Hf Hf Hf O Hf O O O O Hf O Hf O O O O O O O O O O Hf O O Hf O Hf O O O Ac O Sr O O O O O Ac Ac O O Sr O Ac Ac O Ac", "tags": "0010011010001101100100001001101110110010011110000110110111001001011101011112112111121122221212222122122211212111212211221112211122121222112221121111111111111111111", "positions_angstrom": [[9.808, 4.388, 6.21], [6.827, 3.411, 8.004], [1.797, 10.279, 12.548], [0.954, 9.727, 6.658], [6.502, 7.398, 5.662], [5.022, 7.104, 10.124], [2.98, 4.559, 9.563], [2.878, 5.903, 8.566], [8.936, 0.157, 9.724], [0.759, 0.532, 5.672], [5.803, 4.938, 6.214], [9.678, 7.114, 7.666], [5.893, 5.461, 13.809], [5.297, 9.855, 10.142], [9.866, 4.404, 7.825], [3.193, 8.443, 9.465], [7.109, 2.122, 14.189], [4.779, 7.23, 7.499], [6.358, 0.833, 6.646], [0.497, 9.281, 12.866], [8.28, 4.0, 5.816], [10.03, 7.358, 6.102], [0.396, 3.266, 5.718], [7.738, 0.859, 7.544], [6.754, 4.219, 10.343], [0.888, 8.255, 5.976], [6.811, 3.658, 6.408], [8.726, 9.391, 10.742], [3.908, 8.729, 12.09], [4.859, 0.7, 7.362], [10.303, 4.151, 9.331], [4.469, 7.327, 14.911], [8.734, 4.01, 15.378], [3.263, 0.778, 7.796], [5.825, 3.376, 9.261], [3.398, 4.812, 11.071], [3.914, 7.117, 8.842], [10.159, 9.804, 7.68], [8.366, 4.096, 10.778], [6.037, 6.415, 6.857], [4.265, 3.652, 8.823], [9.398, 5.305, 10.195], [5.712, 1.975, 10.126], [1.409, 3.976, 9.479], [6.018, 6.759, 14.745], [0.844, 1.93, 6.522], [7.196, 6.24, 8.016], [6.655, 10.052, 5.665], [10.175, 5.834, 5.536], [4.139, 0.865, 11.922], [8.463, 7.917, 9.955], [2.39, 1.992, 7.086], [2.85, 9.608, 16.737], [4.622, 0.804, 10.356], [7.415, 8.677, 6.059], [0.951, 7.807, 13.286], [3.88, 10.171, 14.277], [3.318, 0.972, 9.406], [9.21, 0.554, 8.191], [8.287, 7.394, 8.434], [3.381, 10.147, 12.76], [6.299, 2.237, 5.801], [8.869, 8.301, 5.414], [4.431, 8.559, 10.57], [10.222, 1.77, 7.722], [8.323, 4.043, 12.35], [10.178, 9.086, 11.454], [7.978, 2.575, 15.488], [7.6, 8.695, 7.701], [9.35, 2.972, 10.041], [2.43, 9.941, 7.326], [3.336, 0.272, 15.711], [6.97, 2.506, 16.767], [3.439, 3.493, 13.826], [6.119, 5.829, 20.577], [6.228, 9.11, 24.501], [4.547, 1.399, 20.4], [6.534, 9.645, 16.571], [2.73, 9.112, 24.503], [4.566, 0.128, 18.776], [9.794, 0.288, 20.856], [2.963, 3.177, 15.796], [8.114, 5.997, 18.359], [4.474, 6.707, 22.499], [2.918, 2.606, 20.457], [9.239, 8.144, 16.752], [4.473, 2.709, 24.075], [9.726, 6.671, 24.46], [0.976, 9.432, 22.69], [2.726, 3.858, 24.513], [6.266, 0.14, 20.893], [6.224, 1.416, 24.446], [2.85, 0.094, 20.754], [2.727, 10.547, 22.97], [0.969, 1.461, 22.49], [6.228, 10.547, 22.973], [4.472, 1.456, 22.489], [2.605, 5.5, 20.896], [9.728, 10.551, 22.976], [9.728, 9.114, 24.508], [9.701, 5.547, 20.892], [4.477, 9.43, 22.684], [7.977, 1.46, 22.494], [4.478, 7.963, 24.08], [8.059, 9.965, 20.209], [6.118, 0.841, 17.612], [0.974, 2.709, 24.08], [1.024, 1.269, 20.329], [6.221, 3.858, 24.503], [0.711, 6.913, 20.436], [8.065, 6.59, 20.274], [2.106, 4.062, 19.31], [7.979, 7.963, 24.08], [9.564, 8.092, 20.256], [6.225, 5.298, 22.979], [2.725, 5.298, 22.985], [4.156, 6.652, 20.199], [0.941, 5.79, 18.792], [0.977, 7.965, 24.085], [9.724, 1.419, 24.45], [3.927, 5.358, 18.73], [4.257, 7.842, 18.437], [7.166, 8.28, 19.375], [9.726, 5.301, 22.986], [7.98, 6.709, 22.498], [3.777, 6.653, 16.736], [0.46, 2.925, 19.534], [5.724, 2.358, 19.122], [7.977, 4.183, 22.693], [7.98, 9.432, 22.688], [1.186, 10.498, 18.719], [2.727, 6.67, 24.456], [4.217, 4.761, 16.208], [2.722, 1.416, 24.441], [0.976, 4.185, 22.698], [6.23, 6.668, 24.45], [7.396, 8.012, 17.349], [2.633, 3.102, 17.744], [4.472, 4.18, 22.688], [7.975, 2.712, 24.08], [9.724, 3.86, 24.512], [2.956, 9.486, 18.868], [1.2, 3.995, 15.447], [0.972, 6.712, 22.502], [2.031, 1.214, 15.4], [0.079, 10.258, 16.478], [7.285, 7.646, 14.319], [7.523, 10.062, 14.119], [7.933, 0.313, 18.498], [2.448, 7.989, 20.181], [7.626, 9.616, 11.833], [6.258, 6.558, 16.44], [9.154, 1.462, 15.632], [5.592, 3.42, 12.822], [6.126, 4.447, 17.999], [0.455, 5.041, 12.957], [1.972, 6.696, 16.128], [9.179, 6.619, 12.598], [4.474, 1.313, 16.238], [10.469, 2.954, 13.668], [2.581, 5.912, 13.393], [10.094, 10.011, 13.976], [10.293, 5.696, 16.659]]}, "run_times": ["melt and quench of 2 cells with the learned potential PET-MAD, 64 runs (163 atoms): 2,123 to 6,211 s each on 4 vCPUs (AMD EPYC, Intel Xeon).", "r²SCAN relaxation, 128 runs (163 atoms): 343 to 2,501 s each on 16 vCPUs (AMD EPYC, Intel Xeon).", "HSE06 single point, 4 runs (163 atoms): 776 to 2,224 s each on 16 vCPUs (AMD EPYC, Intel Xeon)."]}